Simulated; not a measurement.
{"formula": "BaP", "space_group": "Pbca", "property": "lattice thermal conductivity", "of": {"temperature_K": 600}, "method": {"name": "the phonons' Boltzmann equation with three-phonon, four-phonon and isotope scattering, and wave-like tunnelling between branches, on forces from r²SCAN+rVV10", "program": "The DFT code, phono3py 4.13 and FourPhonon 1.3, with our own scripts for the force constants", "known_error": "In our test of r²SCAN near 300 K on 7 crystals with such strongly damped phonons, it was typically a factor of 1.4 from the measured value, and mostly too low."}, "notes": ["The conductivity is a mean over directions, for the perfect lattice as it is at 0 K, whether or not that survives to this temperature.", "The force constants were fitted to the forces in 86 randomly displaced supercells, with Born charges found by perturbation theory with r²SCAN.", "The strongest bonds set the cubic forces' share, which says little of a loosely held atom.", "The carriers' medians are weighted by the heat that each mode carries, and that of the free path needn't be the product of the other two. These medians follow whichever modes still carry the heat, so more scattering can raise them.", "Branches are counted from the lowest at each wavevector.", "The phonons' mesh has 539 wavevectors, and a listed mode's share of the heat is that of all its equivalent wavevectors together. The modes nearest Γ also stand for the longer waves that the mesh misses, so their shares, and those of the lowest frequencies, depend on the mesh.", "Tunnelling between branches is in the conductivity, and is left out of the shares of the heat and of the medians.", "Wavevectors q are in the reciprocal axes of the conventional cell."], "caution": "Some of these results are doubtful; see the notes after them.", "values": {"conductivity_W_per_m_K": 1.2, "conductivity_by_axis_W_per_m_K": {"a": 1.5, "b": 1.3, "c": 0.79}, "isotopically_pure_conductivity_W_per_m_K": 1.2, "conductivity_in_100_nm_grains_W_per_m_K": 0.99, "conductivity_by_axis_within_one_100_nm_grain_W_per_m_K": {"a": 1.2, "b": 1.1, "c": 0.66}, "frequency_below_which_heat_is_carried_in_100_nm_grains_cm-1": {"50%": 42, "90%": 82}, "percent_of_heat_by_the_lowest_three_branches_in_100_nm_grains": 46, "lattice_thermal_diffusivity_mm2_per_s": 0.95, "isochoric_heat_capacity_MJ_per_m3_K": 1.26, "heat_carriers": {"median_free_path_nm": 12, "median_speed_km_per_s": 1.8, "median_lifetime_ps": 6.6, "percent_of_heat_capacity_that_carries_half_the_heat": 2.0}, "frequency_below_which_heat_is_carried_cm-1": {"50%": 37, "90%": 75}, "percent_of_heat_by_frequency_cm-1": {"0 to 20": 17, "20 to 40": 37, "40 to 60": 24, "60 to 80": 13, "80 to 100": 4, "100 to 120": 3, "over 120": 2}, "percent_of_heat_by_branch": {"1": 16, "2": 20, "3": 11, "4": 19, "5": 6, "6": 4, "7 to 48": 24}, "modes_that_carry_the_most_heat": [{"branch": 4, "at": "q = (0, 1/7, 0)", "equivalent_wavevectors": 2, "frequency_cm-1": 22, "speed_km_per_s": 3.8, "lifetime_ps": 33, "percent_of_heat": 2.9}, {"branch": 4, "at": "q = (1/11, 0, 1/7)", "equivalent_wavevectors": 4, "frequency_cm-1": 26, "speed_km_per_s": 3.7, "lifetime_ps": 22, "percent_of_heat": 2.6}, {"branch": 4, "at": "q = (1/11, 1/7, 0)", "equivalent_wavevectors": 4, "frequency_cm-1": 28, "speed_km_per_s": 3.5, "lifetime_ps": 18, "percent_of_heat": 2.1}, {"branch": 2, "at": "q = (1/11, 1/7, 1/7)", "equivalent_wavevectors": 8, "frequency_cm-1": 18, "speed_km_per_s": 2.0, "lifetime_ps": 28, "percent_of_heat": 1.9}, {"branch": 4, "at": "q = (1/11, 1/7, 1/7)", "equivalent_wavevectors": 8, "frequency_cm-1": 32, "speed_km_per_s": 3.1, "lifetime_ps": 12, "percent_of_heat": 1.9}, {"branch": 4, "at": "q = (1/11, 0, 0)", "equivalent_wavevectors": 2, "frequency_cm-1": 19, "speed_km_per_s": 3.6, "lifetime_ps": 26, "percent_of_heat": 1.8}, {"branch": 2, "at": "q = (1/11, 0, 0)", "equivalent_wavevectors": 2, "frequency_cm-1": 11, "speed_km_per_s": 2.2, "lifetime_ps": 66, "percent_of_heat": 1.6}, {"branch": 2, "at": "q = (0, 0, 1/7)", "equivalent_wavevectors": 2, "frequency_cm-1": 10, "speed_km_per_s": 2.1, "lifetime_ps": 73, "percent_of_heat": 1.5}], "heat_capacity_weighted_anharmonic_linewidth_percent_of_frequency": 5.5, "that_linewidth_without_four_phonon_scattering_percent": 2.7, "cubic_forces_at_classical_thermal_displacements_percent_of_harmonic": 29, "four_phonon_percent_of_heat_carrying_phonons_scattering": 12, "tunnelling_percent_of_conductivity": 12}, "structure": {"cell": {"a": 6.008, "b": 8.363, "c": 10.307}, "sites": [["Ba", "8c", 0.1108, 0.1797, 0.1269], ["P", "8c", 0.1113, 0.0319, 0.4177]], "relaxed_in": "r²SCAN+rVV10", "starting_structure": "a calculated one from the Alexandria database"}, "ground_state": {"method": "r²SCAN+rVV10", "program": "dft", "energy_above_hull_meV_per_atom": 20, "magnetic_order": "none"}, "notes_on_the_results": {"notes": ["The conductivity would be 14% higher without four-phonon scattering, and 2% lower in the relaxation-time approximation.", "Our own correction for the longest sound waves, which phono3py's mesh samples poorly, gives 9% of the conductivity.", "The grains' walls are taken to scatter every phonon. The conductivity in grains includes 0.14 W/(m K) of tunnelling, which was calculated again with the walls' scattering added to the modes' widths. The values by axis within one grain include tunnelling.", "Tunnelling isn't calculated again for the mean values without four-phonon scattering and with one isotope of each element, but is held at 0.14 W/(m K).", "By the fitted force constants, the lowest optical mode at Γ is 10 cm⁻¹, moving the atoms mostly along b, with 80% of its kinetic energy on Ba and 20% on P; and the lowest mode of the waves that double the cell, at q = (0, 0, 1/2), is 15 cm⁻¹, moving the atoms mostly along b, with 82% of its kinetic energy on Ba and 18% on P. Under 40 cm⁻¹ the fit can be off by tens of cm⁻¹, and can hide a weak instability. A mode can be low because its atoms are heavy, so these shares needn't show which atom is held most loosely.", "At 600 K its phonons are strongly damped. Heat then also shifts their frequencies, which is left out, and can change the value by a third or more.", "In its harmonic spectrum, by frozen waves, a mode at Γ or on the zone's boundary is too soft, beside the calculation's noise, to be sure of its frequency or that it's real.", "The remaining notes are on the crystal's structure and ground state.", "Another structure of this formula, one built by analogy with a form of SrP, in space group P-62m, lies 17 meV per atom below the crystal.", "At its size, the gap in r²SCAN+rVV10 is typically 20 to 40% too narrow, by our tests, and can be under half the real one."]}, "run_times": {"this_property": ["Drawing of randomly displaced supercells: 1 s on 4 vCPUs (AMD EPYC).", "r²SCAN+rVV10 single point, 90 runs: from 9 s (64 atoms, 4 k-points) to 45 s (80 atoms, 2×2×2 k-mesh) on 16 vCPUs, summing to 27 min.", "r²SCAN DFPT permittivity and Born charges with their ground state (16 atoms, 54 k-points, further k-points of its own for the field's response): 49 s on 16 vCPUs (AMD EPYC).", "phono3py and FourPhonon, phonon Boltzmann transport with three-phonon scattering and randomly sampled four-phonon processes, after a fit of force constants to given forces (16 atoms, 539 three-phonon q-points): 3.5 min on 16 vCPUs (AMD EPYC).", "Together these used 8.3 vCPU-hours."]}}